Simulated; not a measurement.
{"step": "CF2* → CF* + F*", "face": "Cu(111)", "about": "Part of a network of reactions for the thermal atomic layer deposition of Cu on itself. The slab was cut from the crystal at rev-vdW-DF2's lattice (a = 3.608 Å), and is 6.2 Å thick, with its lowest 50% of atoms held. In rev-vdW-DF2's tests of this slab with Cl, CO and an adatom, a finer k-mesh than the energies' moved an energy of adsorption by up to 0.02 eV (1.4%), a wider cell (where the site was the same) by 0.03 eV (2.2%), and more held layers by 0.04 eV (3.0%), where the percentages are of those energies' mean size.", "method": "Plane-wave PAW DFT in our DFT code. rev-vdW-DF2 made the structures and vibrations, from starts that learned potentials proposed, and r²SCAN+rVV10, optB88-vdW and RPBE are single points on those structures. optB88-vdW is close kin to rev-vdW-DF2, so their agreement shows little, and RPBE has no dispersion, so it binds large fragments too weakly. A star marks what is adsorbed. Each fragment is alone in its cell on a clean face, where a film that grows is crowded and rough. Energies are electronic, with no zero-point energy unless they say so. The slab is Cu64, with its lowest 32 atoms held, in a cell of 0.90 nm² by 22.5 Å, with a dipole correction. Its k-mesh is 2×2 shifted for structures and 4×4 shifted for energies, which are extrapolated from a Gaussian smearing of 0.2 eV. Each energy had a search for lower electronic states. rev-vdW-DF2's also tested for a magnet, and the other methods have spin only where it found one. Wavenumbers are with the slab held still, so by the reduced mass the stretch of a bond to one of its atoms is too low, by up to about half where that atom is much the lighter. Reactants and products are each at their lowest found, and apart, from runs that aren't among those timed here. Atoms count as bonded within 1.22 times the sum of their covalent radii plus 0.1 Å, and hollows of different stacking aren't told apart.", "search": "The learned potential PET-MAD began 18 scans and 40 guesses with the bonds half made, and refined the lowest, which it also tried at 24 other places. Another learned potential climbed from 32 copies of the lowest tops. DFT tried 3 of the lowest paths, and a lower one may exist. Moves between sites and conformers are taken to be faster than the step. One calculator jumped between all these structures, which is the likely cause of any warning on its trajectory's energy.", "known_errors": ["Against 15 barriers of small molecules on Ru, Rh, Ir and NiAl, derived from measurements (three are those of functionals that match molecular beams, one of them RPBE), the mean absolute error was 0.41 eV (46% of the mean size) in rev-vdW-DF2, 0.50 (55%) in r²SCAN+rVV10, 0.35 (39%) in optB88-vdW and 0.16 (18%) in RPBE. On average rev-vdW-DF2 put the 7 from the gas 0.56 eV (77%) too low, the 5 splittings on the surface 0.29 eV (31%) too low and the 3 recombinations 0.28 eV (22%) too high. In rev-vdW-DF2, 29 differences between them of over 0.2 eV (0.87 on average) were 58% off, and 86% had the right sign. So rev-vdW-DF2 missed our pass mark (0.2 eV and 25%, with differences under 50% off and 85% right in sign). RPBE met it. Trends between faces are barely tested. No measured case had a halogen, a precursor or a large ligand, or was on Mo or a silicide.", "A random 162 steps were searched again on PET-MAD alone, about three times as hard and from another seed. In rev-vdW-DF2 its top was over 0.1 eV lower (about 14% of a typical barrier) in 24, and that much higher in 11. Only 10 of the lower ones were converged saddles that lead to the products, and those were at most 0.5 eV lower.", "As a test of the program alone, VASP made r²SCAN+rVV10 single points on the same structures for 1099 steps of smaller fragments without spin. Its barriers differed from our DFT code's by a mean 0.004 eV (0.6% of their mean size), and by at most 0.03."], "outcome": "The top is a saddle that was converged on DFT's forces, with a negative curvature along its mode. DFT relaxations from its two sides gave the structures before and after it. Those could stop at 0.05 eV/Å, so either may be a shelf and no true minimum.", "top_above_the_reactants_eV": {"rev-vdW-DF2": 0.69, "r²SCAN+rVV10": 0.64, "optB88-vdW": 0.67, "RPBE": 0.8, "range": "0.16 eV, 23% of their mean size (0.05 eV without RPBE)"}, "reaction_energy_eV": {"rev-vdW-DF2": -0.32, "r²SCAN+rVV10": -0.57, "optB88-vdW": -0.33, "RPBE": -0.17, "range": "0.40 eV, 115% of their mean size (0.25 eV without RPBE)", "signs": "agree"}, "rates": {"about": "By transition-state theory, at kT/h over the highest in free energy of the top and the two sides, with no tunnelling, diffusion or count of equivalent paths. Where two fragments meet, a constant is per site, and is to be multiplied by both coverages. The adsorbate's atoms vibrate harmonically on a rigid slab, with imaginary modes and those under 50 cm⁻¹ raised to that, which understates the entropy of what is loosely bound.", "°C": [200, 300, 400], "forward": {"rev-vdW-DF2_zero_point_change_to_the_top_eV": -0.05, "rev-vdW-DF2_prefactor_over_the_top_at_300_°C_per_s": "9.9e+12", "log10_rate_constant_per_s": {"rev-vdW-DF2": [6.0, 7.3, 8.2], "r²SCAN+rVV10": [6.6, 7.7, 8.6], "optB88-vdW": [6.3, 7.5, 8.4], "RPBE": [4.9, 6.4, 7.4], "range": [1.7, 1.3, 1.2], "range_without_RPBE": [0.6, 0.4, 0.4]}}, "backward": {"rev-vdW-DF2_zero_point_change_to_the_top_eV": -0.02, "rev-vdW-DF2_prefactor_over_the_top_at_300_°C_per_s": "2.1e+13", "log10_rate_constant_per_s": {"rev-vdW-DF2": [2.7, 4.6, 5.9], "r²SCAN+rVV10": [0.6, 2.8, 4.4], "optB88-vdW": [2.9, 4.8, 6.1], "RPBE": [3.2, 5.0, 6.3], "range": [2.6, 2.2, 1.9], "range_without_RPBE": [2.3, 2.0, 1.7]}}}, "in_rev-vdW-DF2": {"apart": {"CF2*": "C to 2 Cu", "CF*": "C to 3 Cu", "F*": "F to 3 Cu"}, "along_the_path": {"before": {"eV_against_the_top_on_the_structures_mesh": -0.7, "parting_F1–C2_Å": 1.35, "bonded": "C to 2 Cu"}, "top": {"eV_against_the_top_on_the_structures_mesh": 0.0, "parting_F1–C2_Å": 2.03, "bonded": "F to 1 Cu; C to 3 Cu"}, "after": {"eV_against_the_top_on_the_structures_mesh": -0.86, "parting_F1–C2_Å": 4.37, "bonded": "F to 3 Cu; C to 3 Cu"}}, "at_the_top": {"bonds_to_the_slab_Å": {"F1–Cu(s)": [1.95], "C2–Cu(s)": [1.92, 1.92, 2.27]}, "own_bonds_Å": {"C2–F3": 1.3}, "bader_charge_e": -0.81, "bader_charges_e": {"F1": -0.61, "C2": 0.42, "F3": -0.62}, "work_function_eV": {"clean": 5.02, "with_it": 5.4}, "d_band_centre_of_the_bonded_atoms_when_clean_eV": -2.44, "largest_move_of_a_slab_atom_Å": 0.13, "wavenumbers_cm-1": "294i 50 71 140 237 316 392 449 1181", "structure_Å": "F1 0.00 0.00 1.91; C2 1.69 -0.98 1.36; F3 2.06 -1.19 2.59; Cu(s) -0.57 0.33 0.07; Cu(s) 3.29 -1.90 0.04; Cu(s) 2.13 0.37 0.07; Cu(s) 0.75 -2.03 0.07"}}, "run_times": ["a search for a fragment's poses with the learned potential PET-MAD (67 atoms): 326 s on 16 vCPUs (AMD EPYC).", "a search for a step's saddles with the learned potential PET-MAD (67 atoms): 411 s on 16 vCPUs (AMD EPYC).", "rev-vdW-DF2 search for a saddle and its ends in our DFT code, with the learned potential PET-MAD choosing the steps, 2 runs (67 atoms): 330 to 763 s each on 16 vCPUs (AMD EPYC).", "rev-vdW-DF2 relaxation of a slab in our DFT code (64 atoms): 33 s on 16 vCPUs (AMD EPYC).", "rev-vdW-DF2 single point on a slab in our DFT code, with a search for lower electronic states, 3 runs (64 to 67 atoms): 61 to 553 s each on 16 vCPUs (AMD EPYC, Intel Xeon).", "r²SCAN+rVV10 single point on a slab in our DFT code, with a search for lower electronic states, 2 runs (64 to 67 atoms): 156 to 181 s each on 16 vCPUs (AMD EPYC).", "optB88-vdW single point on a slab in our DFT code, with a search for lower electronic states, 2 runs (64 to 67 atoms): 51 to 93 s each on 16 vCPUs (AMD EPYC, Intel Xeon).", "RPBE single point on a slab in our DFT code, with a search for lower electronic states, 2 runs (64 to 67 atoms): 42 to 80 s each on 16 vCPUs (AMD EPYC, Intel Xeon).", "searches for saddles and their ends with a learned potential, and not DFT (67 atoms): 20 s on one shared H100.", "rev-vdW-DF2 force constants of an adsorbate by finite differences in our DFT code (67 atoms): 230 s on 16 vCPUs (AMD EPYC)."]}